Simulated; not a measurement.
{"formula": "PtAuGa2", "space_group": "C2/m", "property": "relaxed structure and formation energy", "method": {"name": "r²SCAN", "program": "dft", "known_error": "On alloys and other crystals with few anions or none in our tests, it missed measured formation enthalpies by 0.05 eV per atom and volumes by 1.5% on average. Its competing phases and elements may have used any of our builds. Put on one zero, their energies agreed within 0.13 meV per atom in nine of ten, but about one magnetic run in fifty ended in another state."}, "notes": ["A learned potential took the relaxation's first steps, and DFT finished it. No distortion of lower symmetry was looked for, except any that an order of spins or orbitals brings, so the crystal may be unstable against one.", "The values with spin–orbit coupling rest on a further run, with no atom moved. All the others leave it out.", "The hull is built from a list of measured and predicted phases of these elements, in the same method. Most of those were relaxed by a learned potential and then loosely by DFT, which in a few left the potential's cell as it was.", "In our tests the cohesive energies of 22 transition metals missed by 0.4 eV per atom on average, and a compound carries its elements' errors in proportion.", "The states at the Fermi level are averaged over about 0.1 eV.", "The formation energy is relative to fcc Pt, fcc Au and α-Ga."], "values": {"formation_energy_eV_per_atom": -0.453, "energy_above_hull_meV_per_atom": 27, "cohesive_energy_eV_per_atom": 4.15, "band_gap_eV": 0.0, "states_at_fermi_level_per_eV_per_atom": 0.34, "unenhanced_sommerfeld_coefficient_mJ_per_K2_per_mol_of_atoms": 0.81, "density_g_per_cm3": 12.32, "volume_Å3_per_atom": 17.91, "magnetic_order": "none", "formation_energy_with_spin_orbit_eV_per_atom": -0.449, "band_gap_with_spin_orbit_eV": 0.0, "states_at_fermi_level_with_spin_orbit_per_eV_per_atom": 0.35, "dimensions_of_bonding": 3, "is_polar": false, "nearest_neighbours_Å": {"Pt–Ga": 2.57, "Pt–Au": 2.7}, "neighbours": {"Pt": "6 Ga at 2.57 Å and 2 Au at 2.70 Å", "Au": "2 Pt at 2.70 Å and 6 Ga at 2.70 Å", "Ga": "3 Pt at 2.57 Å and 3 Au at 2.70 Å"}, "shortest_distances_of_other_pairs_Å": {"Ga–Ga": 3.31, "Pt–Pt": 3.9, "Au–Au": 3.9}, "lowest_mixture_of_other_formulas": [{"formula": "PtGa2", "space_group": "Fm-3m", "share_of_atoms": 0.75, "formation_energy_eV_per_atom": -0.63, "structure_is_from": "the Materials Project"}, {"formula": "Au", "share_of_atoms": 0.25}], "energy_above_that_mixture_meV_per_atom": 19}, "structure": {"cell": {"a": 6.816, "b": 3.896, "c": 5.394, "beta": 89.97}, "sites": [["Pt", "2a", 0, 0, 0], ["Au", "2c", 0, 0, 0.5], ["Ga", "4i", 0.3315, 0, 0.2257]], "relaxed_in": "r²SCAN", "before_relaxation": {"source": "a calculated one from the Alexandria database", "space_group": "C2/m", "cell": {"a": 6.596, "b": 4.128, "c": 5.438, "beta": 90.88}, "sites": [["Pt", "2a", 0, 0, 0], ["Au", "2c", 0, 0, 0.5], ["Ga", "4i", 0.3512, 0, 0.2243]]}}, "notes_on_the_results": {"notes": ["The crystal's structure is within 0.1 Å of space group P-3m1.", "The crystal lies 27 meV per atom above another structure of this formula, one built by analogy with a form of Er₂PtAu, in space group Pmc2_1. That structure has a formation energy of −0.481 eV per atom and 16.7 Å³ per atom, and is listed with 8 atoms in its primitive cell. On its own mesh of k-points, that structure's gap is zero in r²SCAN.", "No lower state came from starting with parallel or opposed spins."]}, "run_times": {"relaxation_and_ground_state": ["The learned potential PET-MAD, first guess at the structure, which DFT may not use (4 atoms): 14 s on 4 vCPUs (Intel Xeon).", "r²SCAN single point, 11 runs: from 11 s (4 atoms, 486 k-points, light settings) to 32 s (8 atoms, 256 k-points, spin-polarised, light settings) on 4 vCPUs (Intel Xeon), summing to 3.6 min.", "r²SCAN single point (8 atoms, 240 k-points, spin-polarised, light settings): 7 s on 16 vCPUs (AMD EPYC).", "r²SCAN relaxation, 3 runs (4 atoms): from 5 s (576 k-points, 4 steps) to 22 s (3,179 k-points, 8 steps) on 16 vCPUs (AMD EPYC), summing to 35 s.", "r²SCAN single point with band energies (4 atoms, 600 k-points, bands at 802 k-points): 5 s on 16 vCPUs (AMD EPYC).", "r²SCAN single point with density of states (4 atoms, 2,025 k-points): 10 s on 16 vCPUs (AMD EPYC).", "r²SCAN+SOC single point with density of states (4 atoms, 2,025 k-points): 19 s on 16 vCPUs (AMD EPYC).", "Together these used 35 vCPU-minutes."]}}